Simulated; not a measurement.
{"formula": "Y(SeO3)F", "space_group": "P2_1/c", "property": "refractive index and optical absorption", "method": {"name": "r²SCAN by independent particles, moved to HSE06's gap, without excitons, local fields, phonons or spin–orbit coupling", "program": "dft", "known_error": "In our tests on 54 crystals with direct gaps over 1.2 eV, it missed the refractive index measured below the gap by 3% on average, while Abbe numbers were about a quarter too high, and absorption near the edge was often only half the measured."}, "notes": ["Local fields, which are strong in a molecule or a molecular ion, would lower the index most along its bonds, and can halve the birefringence.", "Coordinates of k are in the reciprocal axes of the conventional cell.", "The remaining notes are on the crystal's structure and ground state.", "The gap in r²SCAN is typically 20 to 30% too narrow, by our tests."], "structure": {"cell": {"a": 6.589, "b": 6.911, "c": 7.193, "beta": 98.97}, "sites": [["Y", "4e", 0.1407, 0.1399, 0.324], ["Se", "4e", 0.3522, 0.6181, 0.2893], ["O", "4e", 0.1761, 0.032, 0.6495], ["O", "4e", 0.1781, 0.6957, 0.7804], ["O", "4e", 0.488, 0.1848, 0.3602], ["F", "4e", 0.166, 0.1167, 0.0241]], "relaxed_in": "r²SCAN", "starting_structure": "a calculated one from the Materials Project"}, "values": {"refractive_index_at_long_wavelengths": 1.84, "electronic_permittivity": 3.39, "refractive_index_at_589_nm": 1.87, "refractive_index_at_589_nm_by_polarisation": {"at 22° from c": 1.79, "along b": 1.87, "at 13° from a": 1.95}, "birefringence_at_long_wavelengths": 0.155, "birefringence_at_589_nm": 0.164, "abbe_number": 44, "onset_of_direct_absorption_at_1_per_μm_eV": 6.01, "onset_above_band_gap_eV": 0.17, "onset_of_direct_absorption_at_10_per_μm_eV": 6.07, "direct_absorption_at_589_nm_per_μm": 0, "efficiency_of_an_ideal_solar_cell_0.5_μm_thick_by_direct_absorption_percent": 0.0}, "ground_state": {"method": "r²SCAN", "program": "dft", "energy_above_hull_meV_per_atom": 3, "magnetic_order": "none"}, "notes_on_the_results": {"notes": ["Every transition is moved up by 1.03 eV, which makes the least direct gap 6.01 eV, as in HSE06. The band gap in HSE06 is 5.84 eV, and without phonons nothing is absorbed between the two.", "The transition across r²SCAN's least direct gap, at a point near k = (0.06, 0.38, 0.25), is weak: its Kane energy 2|p|²/m is 0.04 eV, as a mean over polarisations. The first transition at that point whose mean Kane energy is 1 eV or more lies 0.06 eV higher. But absorption is strong just above that gap, so the transition across the least direct gap doesn't describe the edge.", "Some polarisation reaches 1 per μm at 6.01 eV, and at 6.12 eV all of them do, a spread of 0.11 eV. The first polarisation lies along b and the last at 3° from a, 90° apart.", "Up to 13 eV, the mean ε₂, smoothed, has peaks of 3.5 at 7.6 eV, 4.2 at 8.9 eV, 4.1 at 9.5 eV and 3.9 at 11.3 eV.", "The onsets share the error of HSE06's gap. In our tests on crystals other than halides to which it gave 4 to 6 eV, HSE06 missed 14 measured band gaps by 0.4 eV on average, nearly always too narrow, and 28 edges of absorption by as much, either way."]}, "run_times": {"this_property": ["HSE06 single point with band energies (24 atoms, 3×3×3 k-mesh, bands at 10 k-points): 40 s on 16 vCPUs (AMD EPYC).", "r²SCAN single point with independent-particle optics, 2 runs (24 atoms, 60 k-points): 34 s (1 k-point for the optics, 65 empty bands) and 11 min (91 empty bands) on 4 vCPUs (AMD EPYC).", "Together these used 57 vCPU-minutes."]}}